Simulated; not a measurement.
{"formula": "Li2(OH)I", "space_group": "Pnma", "property": "point defect", "of": {"defect": "Ni on Li's site"}, "method": {"name": "r²SCAN supercell at one k-point, searched from several starting structures in PBEsol, corrected for its size, and set against HSE06's band edges", "program": "VASP 6.6.1, with our DFT code for the band edges and the permittivity, and pydefect 0.10.1 for the correction", "known_error": "Twenty-nine levels of Ti to Cu, nearly all in tetrahedral semiconductors, were 0.2 eV from measured ones on average, but both in gaps of over 3.5 eV were 0.8 too high; formation energies were 0.5 eV off for Schottky and Frenkel pairs, nearly all in halides, and a like calculation of neutral oxygen vacancies was 0.8 eV off."}, "notes": ["Charges from +3 to −1 were calculated, in a supercell of 80 atoms whose images lie 12.3 Å apart. There, at one mean-value k-point, away from Γ, VASP relaxed 26 defect structures with PBEsol, and then, with r²SCAN, the best at each charge that the defect held. A relaxation stops, often at its first step in the second functional, once it is predicted to gain under 4 meV more in the first or 8 meV in the second, and that gain is counted. One that runs out of steps may have up to 50 meV left. The size correction (after Kumagai and Oba) uses a static permittivity of 4.3 to 5.0 by axis.", "The band edges are HSE06's, by our DFT code, 5.4 eV apart. Aligned by the mean electrostatic potential, HSE06's valence-band top lies 0.39 eV below r²SCAN's, and its conduction-band bottom 0.08 eV above r²SCAN's, whose gap is 4.97 eV with the supercell's settings. These values leave out spin–orbit coupling, which narrows the ground state's gap by 0.24 eV. Unless it is said below, a deep level stays put while those edges move, so its depth changes by that edge's shift.", "Only the nearest neighbours are listed, so longer bonds may be left out.", "The remaining notes are on the crystal's structure and ground state.", "The gap in r²SCAN is typically 20 to 30% too narrow, by our tests.", "With spin–orbit coupling a gap in r²SCAN is usually too narrow, so it needn't be nearer the real one than the gap without."], "caution": "Some of these results are doubtful; see the notes after them.", "values": {"stable_charges": null, "transition_levels": null, "formation_energy_with_fermi_level_at_valence_band_top_eV": null, "formation_energy_with_fermi_level_in_mid_gap_eV": null}, "structure": {"cell": {"a": 10.335, "b": 5.556, "c": 6.664}, "sites": [["Li", "8d", 0.1095, 0.0004, 0.061], ["O", "4c", 0.4804, 0.25, 0.4177], ["H", "4c", 0.4499, 0.25, 0.2804], ["I", "4c", 0.3258, 0.25, 0.9154]], "relaxed_in": "r²SCAN", "starting_structure": "a calculated one from the Materials Project"}, "ground_state": {"method": "r²SCAN", "program": "our DFT code", "energy_above_hull_meV_per_atom": 0, "magnetic_order": "none"}, "notes_on_the_results": {"notes": ["The defect's levels aren't settled, since at a charge of −1 a run didn't finish or didn't settle.", "The study goes on without counting those runs of the defect, so none of the numbers below is settled. As the Fermi level rises through the gap, the defect's charge goes from +1 to 0, then −1. (+1/0) lies 2.29 eV above the valence-band top and 3.16 eV below the conduction-band bottom. (0/−1) lies 4.60 eV above the valence-band top and 0.85 eV below the conduction-band bottom.", "At a charge of +1, with two unpaired electrons and 86% of the atoms' spin on one Ni, it has 2 O at 1.97 Å and 2 I at 2.56 to 2.63 Å, where Li had 2 O at 1.93 Å and 2 I at 2.81 Å, and lies 0.3 Å off the site. At a charge of 0, with one unpaired electron and 95% of the atoms' spin on one Ni, it has 2 O at 2.08 Å, 2 H at 2.51 Å and 2 I at 2.56 to 2.68 Å, where Li had 2 O at 1.93 Å, 2 H at 2.41 Å and 2 I at 2.81 Å. At a charge of −1, it has 1 O at 1.92 Å, 1 H at 2.23 Å and 1 I at 2.36 Å, where Li had 2 O at 1.93 Å, 1 H at 2.41 Å and 2 I at 2.81 Å (of which 1 O is now 3.32 Å away and 1 I is now 3.84 Å away), and lies 1.4 Å off the site.", "Formation energy, not settled: 1.74 eV with the Fermi level in mid-gap (−0.55 eV at the valence-band top and 0.89 eV at the conduction-band bottom), under the conditions of growth that favour the defect most, with chemical potentials, counted from the elements at 0 K, of 0.00 eV for Ni and −1.76 eV for Li, in equilibrium with I₂ gas at 1000 K and 1 bar, elemental Ni and solid Li₄(OH)₃I (structure by analogy). Where the energy is below zero, the defect would form until it had moved the Fermi level.", "At a charge of +1 the defect can capture an electron from the conduction-band bottom, which frees 3.16 eV. Its luminescence isn't settled, since its levels aren't, so these numbers are only for information. The atoms then move, by 4.9 amu^½ Å in mass-weighted distance, and give 0.65 eV to phonons, so the emission peaks at 2.51 eV. Of that relaxation, 0.28 eV is the correction for the cell's size, mostly for the ions' polarisation beyond it. The motion and its forces are only those within the cell. By the forces that set off that motion, the phonons' mean energy is 64 meV, and so the Huang–Rhys factor is 10. That makes the band 0.48 eV wide at half its height in the cold, and 0.52 eV at 300 K. The two states' parabolas cross 2.4 eV up, which is the classical barrier to capture without light. Any error in HSE06's gap passes into these energies.", "At a charge of +3 and −1 at least one starting structure didn't settle, or rearranged the whole cell, and is left out. Where Ni has a partly filled d or f shell, its levels are less sure, since r²SCAN misplaces such a shell.", "The remaining notes are on the crystal's structure and ground state.", "The competing phase LiI in space group P6_3mc has its ions in tetrahedra, and isn't the usual form, which is rock salt."]}, "run_times": {"this_property": ["Our DFT code, r²SCAN single point (20 atoms, 24 k-points): 11 s on 4 vCPUs (AMD EPYC).", "Our DFT code, HSE06 single point with band energies (20 atoms, 18 k-points, bands at 2 k-points): 52 s on 16 vCPUs (AMD EPYC).", "Our DFT code, r²SCAN single point with band energies (20 atoms, 64 k-points, bands at 4 k-points): 17 s on 4 vCPUs (AMD EPYC).", "Our DFT code, r²SCAN DFPT Γ-point phonons, permittivity and Born charges with their ground state (20 atoms, 24 k-points, further k-points of its own for the field's response): 28 s on 16 vCPUs (AMD EPYC).", "pydefect, finite-size charge corrections, 26 runs: 2 to 3 s each on 4 vCPUs, summing to 70 s.", "Its runs, timed or not, include those on the perfect crystal, and any on an element, but not those behind its hull of competing phases."]}}